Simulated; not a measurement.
{"formula": "Zr2Si2TeS", "space_group": "P4mm", "property": "plasma frequency and Fermi velocity", "method": {"name": "r²SCAN", "program": "The DFT code and BoltzTraP2 26.3.1", "known_error": "In our tests on 28 metals, its plasma frequencies missed the measured ones by 13% in the median and were mostly too high, most of all in the magnets Fe and FeSn, at 1.7 and 2.6 times the measured."}, "notes": ["BoltzTraP2 interpolated the bands from 2717 irreducible k-points. The sums over the Fermi surface are at 300 K, without spin–orbit coupling. The plasma frequency is Drude's, unscreened. All electrons are taken to have one mean free path λ, which isn't calculated. Correlations that make electrons heavier are left out."], "structure": {"cell": {"a": 3.589, "c": 9.279}, "sites": [["Zr", "1a", 0, 0, 0], ["Zr", "1b", 0.5, 0.5, 0.4658], ["Si", "2c", 0.5, 0, 0.236], ["Te", "1a", 0, 0, 0.6211], ["S", "1b", 0.5, 0.5, 0.907]], "relaxed_in": "r²SCAN", "starting_structure": "a calculated one from the Open Quantum Materials Database"}, "values": {"plasma_frequency_eV": 2.38, "rms_fermi_velocity_1e5_m_per_s": 6.15, "resistivity_times_mean_free_path_1e-16_ohm_m2": 55.9, "lowest_plasma_frequency_eV": 0.54, "highest_plasma_frequency_eV": 2.9, "resistivity_times_mean_free_path_along_best_axis_1e-16_ohm_m2": 38.1, "resistivity_times_mean_free_path_along_worst_axis_1e-16_ohm_m2": 883}, "ground_state": {"method": "r²SCAN", "program": "dft", "energy_above_hull_meV_per_atom": 35, "magnetic_order": "none"}, "notes_on_the_results": {"notes": ["The plasma frequency is 2.90 eV in the ab plane and 0.54 along c, with a root mean square of 2.38. On their own k-mesh, these sums have 0.11 states per eV and atom at the Fermi level.", "The resistivity times λ is 38.1 × 10⁻¹⁶ Ω m² in the ab plane and 883 along c, with a harmonic mean of 55.9."]}, "run_times": {"this_property": ["r²SCAN single point with band energies, 2 runs (6 atoms, 384 k-points): 12 s (bands at 165 k-points) and 13 s (bands at 72 k-points) on 4 vCPUs (AMD EPYC).", "r²SCAN single point with band energies, 7 runs (6 atoms, 384 k-points): from 9 s (bands at 320 k-points) to 31 s (bands at 2,717 k-points) on 16 vCPUs (AMD EPYC), summing to 96 s.", "BoltzTraP2, band interpolation and Boltzmann transport, 5 runs (6 atoms, 3 bands): from 3 s (72 irreducible k-points) to 74 s (2,717 irreducible k-points) on 4 vCPUs (AMD EPYC), summing to 93 s.", "Together these used 33 vCPU-minutes."]}}